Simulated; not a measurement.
{"formula": "TlGaSiF6", "space_group": "P3m1", "property": "effective masses", "method": {"name": "r²SCAN without spin–orbit coupling or phonons, as the bare bands' conductivity masses, averaged over each edge's carriers at 300 K", "program": "The DFT code and BoltzTraP2 26.3.1"}, "notes": ["A carrier's mass is the harmonic mean over directions.", "The distance to the next band is the least at one k-point, among the states within 0.1 eV of the edge.", "Spin–orbit coupling on its heavy atoms can change the masses markedly.", "Coordinates of k are in the reciprocal axes of the conventional cell.", "The remaining notes are on the crystal's structure and ground state.", "Without spin–orbit coupling, the gap in r²SCAN of a halide of Tl or Pb is typically about 10% too narrow.", "With spin–orbit coupling a gap in r²SCAN is usually too narrow, so it needn't be nearer the real one than the gap without."], "caution": "Some of these results are doubtful; see the notes after them.", "structure": {"cell": {"a": 5.634, "c": 5.041}, "sites": [["Tl", "1a", 0, 0, 0], ["Ga", "1b", "1/3", "2/3", 0.4694], ["Si", "1c", "2/3", "1/3", 0.6195], ["F", "3d", 0.5231, 0.4769, 0.8132], ["F", "3d", 0.8097, 0.1903, 0.4303]], "relaxed_in": "r²SCAN", "starting_structure": "a calculated one from the Alexandria database"}, "values": {"electron_mass_mₑ": 1.9, "electron_masses_by_direction_mₑ": {"in the ab plane": 2.4, "along c": 1.3}, "electron_density_of_states_mass_mₑ": 6.1, "effective_density_of_conduction_states_at_300_K_per_cm3": 3.7e+20, "conduction_bottom_at": "near k = (0, 0.44, 0.44)", "distance_to_the_next_conduction_band_eV": 0.29, "hole_mass_mₑ": 3.0, "hole_masses_by_direction_mₑ": {"in the ab plane": 2.1, "along c": 42}, "hole_density_of_states_mass_mₑ": 8.4, "effective_density_of_valence_states_at_300_K_per_cm3": 6.1e+20, "valence_top_at": "H", "distance_to_the_next_valence_band_eV": 0.79}, "ground_state": {"method": "r²SCAN", "program": "dft", "energy_above_hull_meV_per_atom": 61, "magnetic_order": "none"}, "notes_on_the_results": {"notes": ["HSE06 puts the conduction bottom at K, so the electrons' masses may differ from these."], "on_the_method": {"known_error": "We have no test on bands as narrow as its holes', whose masses depend strongly on the functional, and whose real carriers often hop as small polarons."}}, "run_times": {"this_property": ["r²SCAN single point with band energies (9 atoms, 80 k-points, bands at 62 k-points): 11 s on 4 vCPUs (Intel Xeon).", "r²SCAN single point with band energies, 4 runs (9 atoms, 80 k-points): from 11 s (bands at 237 k-points) to 19 s (bands at 320 k-points) on 16 vCPUs (Intel Xeon), summing to 58 s.", "BoltzTraP2, band interpolation and Boltzmann transport (9 atoms, 3 bands, 528 irreducible k-points): 7 s on 4 vCPUs (Intel Xeon).", "Together these used 17 vCPU-minutes."]}}